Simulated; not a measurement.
{"formula": "BaLaCuTe3", "space_group": "Cmcm", "property": "infrared spectrum", "method": {"name": "r²SCAN+rVV10, from the harmonic vibrations at Γ and the Born charges, with the response to a field in r²SCAN", "program": "dft", "known_error": "In our tests of r²SCAN on 200 measured infrared and Raman lines of 41 crystals, half of the frequencies were within 1.6% and nine in ten within 7%, soft ones worst, but no intensity was compared with a measurement."}, "notes": ["By symmetry, the optical modes are 5Ag + 4B1g + B2g + 5B3g, seen in Raman spectra alone; 6B1u + 6B2u + 4B3u, seen in infrared spectra alone; and 2Au, seen in neither.", "Only a few kinds of bond are examined in naming a mode's motion, so it may also stretch others.", "The lines are at their harmonic, transverse frequencies. Stability away from Γ wasn't calculated. Intensities are areas, averaged over directions and for a mole of the formula as it's written. A relative one has the largest as 100, and is null where symmetry forbids the line. Brackets give the direction of the field that is absorbed. Only the main shares of the kinetic energy are given.", "The values leave out spin–orbit coupling.", "The remaining notes are on the crystal's structure and ground state.", "A measured crystal that otherwise matches it is reported with a distortion to a lower symmetry, which the calculated one lacks.", "r²SCAN+rVV10 puts Cu's and Ag's filled d levels too high, so such a compound's gap is typically 0.6 to 1.1 eV too narrow, and can close.", "With spin–orbit coupling a gap in r²SCAN+rVV10 is usually too narrow, so it needn't be nearer the real one than the gap without."], "structure": {"cell": {"a": 4.524, "b": 14.792, "c": 11.868}, "sites": [["Ba", "4c", 0, 0.2527, 0.25], ["La", "4a", 0, 0, 0], ["Cu", "4c", 0, 0.5336, 0.25], ["Te", "4c", 0, 0.9303, 0.25], ["Te", "8f", 0, 0.3582, 0.5721]], "relaxed_in": "r²SCAN+rVV10", "starting_structure": "a calculated one from the Open Quantum Materials Database"}, "values": {"infrared_active_lines": 16, "strongest_line_cm-1": 120, "its_intensity_km_per_mol": 338, "total_intensity_km_per_mol": 973, "highest_polar_longitudinal_frequency_cm-1": 180, "lines": [{"frequency_cm-1": 31, "symmetry": "B1u (∥ c)", "relative_intensity": 2, "raman_active": false, "kinetic_energy": "Te 44%, La 30%, Ba 25%"}, {"frequency_cm-1": 44, "symmetry": "B1g", "relative_intensity": null, "raman_active": true, "kinetic_energy": "Te 43%, Cu 37%, Ba 20%"}, {"frequency_cm-1": 46, "symmetry": "B3g", "relative_intensity": null, "raman_active": true, "kinetic_energy": "Ba 45%, Te 45%"}, {"frequency_cm-1": 47, "symmetry": "Au", "relative_intensity": null, "raman_active": false, "kinetic_energy": "La 50%, Te 50%"}, {"frequency_cm-1": 53, "symmetry": "Ag", "relative_intensity": null, "raman_active": true, "kinetic_energy": "Te 51%, Ba 25%, Cu 24%"}, {"frequency_cm-1": 54, "symmetry": "B3u (∥ a)", "relative_intensity": 1, "raman_active": false, "kinetic_energy": "Cu 51%, Te 30%, La 19%"}, {"frequency_cm-1": 61, "symmetry": "B1u (∥ c)", "relative_intensity": 10, "raman_active": false, "kinetic_energy": "Te 53%, La 26%, Cu 21%"}, {"frequency_cm-1": 66, "symmetry": "B2u (∥ b)", "relative_intensity": 11, "raman_active": false, "kinetic_energy": "Te 51%, Cu 23%"}, {"frequency_cm-1": 70, "symmetry": "B3g", "relative_intensity": null, "raman_active": true, "kinetic_energy": "Ba 35%, Te 33%, Cu 32%"}, {"frequency_cm-1": 73, "symmetry": "B1g", "relative_intensity": null, "raman_active": true, "kinetic_energy": "Ba 50%, Cu 36%"}, {"frequency_cm-1": 76, "symmetry": "Ag", "relative_intensity": null, "raman_active": true, "kinetic_energy": "Ba 56%, Te 31%"}, {"frequency_cm-1": 83, "symmetry": "B3u (∥ a)", "relative_intensity": 0, "raman_active": false, "kinetic_energy": "Ba 64%, La 20%"}, {"frequency_cm-1": 83, "symmetry": "B1u (∥ c)", "relative_intensity": 11, "raman_active": false, "kinetic_energy": "Ba 55%, Te 25%, La 18%"}, {"frequency_cm-1": 87, "symmetry": "B2u (∥ b)", "relative_intensity": 12, "raman_active": false, "kinetic_energy": "Te 44%, Ba 41%"}, {"frequency_cm-1": 100, "symmetry": "B2g", "relative_intensity": null, "raman_active": true, "kinetic_energy": "Te 100%"}, {"frequency_cm-1": 104, "symmetry": "B1g", "relative_intensity": null, "raman_active": true, "kinetic_energy": "Te 80%, Cu 20%", "motion": "stretches Cu–Te"}, {"frequency_cm-1": 106, "symmetry": "B3u (∥ a)", "relative_intensity": 3, "raman_active": false, "kinetic_energy": "Te 67%, Cu 24%", "motion": "stretches Cu–Te"}, {"frequency_cm-1": 106, "symmetry": "B2u (∥ b)", "relative_intensity": 9, "raman_active": false, "kinetic_energy": "Te 31%, La 30%, Cu 24%"}, {"frequency_cm-1": 110, "symmetry": "B1g", "relative_intensity": null, "raman_active": true, "kinetic_energy": "Te 63%, Ba 30%"}, {"frequency_cm-1": 115, "symmetry": "Au", "relative_intensity": null, "raman_active": false, "kinetic_energy": "Te 50%, La 50%"}, {"frequency_cm-1": 116, "symmetry": "B3g", "relative_intensity": null, "raman_active": true, "kinetic_energy": "Te 84%, Ba 16%"}, {"frequency_cm-1": 118, "symmetry": "Ag", "relative_intensity": null, "raman_active": true, "kinetic_energy": "Te 81%"}, {"frequency_cm-1": 120, "symmetry": "B3u (∥ a)", "relative_intensity": 100, "raman_active": false, "kinetic_energy": "Te 48%, La 40%"}, {"frequency_cm-1": 120, "symmetry": "Ag", "relative_intensity": null, "raman_active": true, "kinetic_energy": "Te 90%"}, {"frequency_cm-1": 121, "symmetry": "B2u (∥ b)", "relative_intensity": 9, "raman_active": false, "kinetic_energy": "Te 61%, La 16%"}, {"frequency_cm-1": 126, "symmetry": "B1u (∥ c)", "relative_intensity": 33, "raman_active": false, "kinetic_energy": "Cu 43%, Te 34%, La 23%", "motion": "stretches Cu–Te"}, {"frequency_cm-1": 133, "symmetry": "Ag", "relative_intensity": null, "raman_active": true, "kinetic_energy": "Cu 52%, Te 48%", "motion": "stretches Cu–Te"}, {"frequency_cm-1": 137, "symmetry": "B3g", "relative_intensity": null, "raman_active": true, "kinetic_energy": "Te 57%, Cu 43%", "motion": "stretches Cu–Te"}, {"frequency_cm-1": 143, "symmetry": "B1u (∥ c)", "relative_intensity": 7, "raman_active": false, "kinetic_energy": "La 40%, Te 36%, Cu 24%"}, {"frequency_cm-1": 143, "symmetry": "B3g", "relative_intensity": null, "raman_active": true, "kinetic_energy": "Te 81%"}, {"frequency_cm-1": 148, "symmetry": "B2u (∥ b)", "relative_intensity": 26, "raman_active": false, "kinetic_energy": "La 44%, Te 30%, Cu 25%"}, {"frequency_cm-1": 155, "symmetry": "B2u (∥ b)", "relative_intensity": 4, "raman_active": false, "kinetic_energy": "La 65%, Te 30%"}, {"frequency_cm-1": 155, "symmetry": "B1u (∥ c)", "relative_intensity": 52, "raman_active": false, "kinetic_energy": "Te 55%, La 44%"}]}, "ground_state": {"method": "r²SCAN+rVV10", "program": "dft", "energy_above_hull_meV_per_atom": 0, "magnetic_order": "none"}, "notes_on_the_results": {"notes": ["The Born charges, as means over directions and each element's atoms, are 2.92 for Ba, 3.88 for La, 0.55 for Cu and −2.45 for Te. A line's dipole needn't follow from the mean Born charges, since their principal values run from 2.34 to 4.92 for La and from −3.31 to −1.80 for Te."]}, "run_times": {"this_property": ["r²SCAN+rVV10 finite-difference Γ-point phonons with their ground state (12 atoms, 81 k-points): 3.5 min on 16 vCPUs (Intel Xeon).", "r²SCAN DFPT permittivity and Born charges with their ground state (12 atoms, 81 k-points, further k-points of its own for the field's response): 1.8 min on 16 vCPUs (Intel Xeon).", "Together these used 83 vCPU-minutes."]}}